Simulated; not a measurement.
{"formula": "OsO4", "space_group": "C2/c", "property": "relaxed structure and ground state", "method": {"name": "revPBE+D3", "program": "dft", "in_general": "The crystal is relaxed with density functional theory in a plane-wave PAW code, using revPBE+D3, with spin. That is revPBE, a GGA functional, with the D3(BJ) correction for dispersion forces. DFT starts from a learned potential's guess (PET-MAD or PET-OMat) where that lies near the starting structure, and from the starting structure too where the guess goes far. A few collinear magnetic orders are tried wherever a moment survives, and the relaxation keeps the starting symmetry unless such an order lowers it. All this is at 0 K, for perfectly ordered crystals, without zero-point energy, spin–orbit coupling or a Hubbard U.", "caveats": ["An early structure has it in C2. This is the later one, in C2/c."]}, "structure": {"cell": {"a": 9.506, "b": 4.553, "c": 8.72, "beta": 116.57}, "sites": [["Os", "4e", 0, 0.2408, 0.25], ["O", "8f", 0.1153, 0.0229, 0.4204], ["O", "8f", 0.117, 0.4586, 0.1945]], "relaxed_in": "revPBE+D3", "starting_structure": "a calculated one from the Materials Project", "before_relaxation": {"space_group": "C2/c", "cell": {"a": 9.322, "b": 4.436, "c": 8.466, "beta": 116.43}, "sites": [["Os", "4e", 0, 0.2467, 0.25], ["O", "8f", 0.1172, 0.0232, 0.4252], ["O", "8f", 0.1192, 0.47, 0.1927]]}}, "values": {"volume_Å3_per_atom": 16.88, "density_g_per_cm3": 5.0, "formation_energy_eV_per_atom": -0.959, "band_gap_eV": 3.41, "least_direct_gap_eV": 3.46, "magnetic_order": "none"}, "notes_on_the_results": {"notes": ["Relaxed OsO₄: space group C2/c, 10 atoms in the primitive cell, 16.88 Å³ per atom, 5.00 g/cm³", "Neighbours: Os has 4 O at 1.71 Å [OsO₄ tetrahedron]. O1 has 1 Os at 1.71 Å. O2 has 1 Os at 1.71 Å.", "The strongest bonds, judged by their lengths, form separate OsO₄ groups, and the shortest contact between those is O–O at 3.08 Å.", "Formation energy: −0.959 eV per atom, from hcp Os (space group P6_3/mmc) and O₂ molecules.", "Magnetism: no moments survive from a start with parallel spins.", "Band gap (revPBE+D3): 3.41 eV, indirect, from the zone-boundary point k = (0.5, 0.5, −0.5) to the zone-boundary point k = (1, 0, 0). The least direct gap is 3.46 eV, at the zone-boundary point k = (1, 0, 0). Here k is in the reciprocal axes of the conventional cell."]}, "run_times": {"this_calculation": ["revPBE+D3 single point (10 atoms, 64 k-points, spin-polarised): 6 s on 4 vCPUs (Intel Xeon).", "revPBE+D3 relaxation (10 atoms, 64 k-points, 8 steps): 19 s on 4 vCPUs (Intel Xeon).", "revPBE+D3 relaxation (10 atoms, 240 k-points, 2 steps): 4 s on 16 vCPUs (AMD EPYC).", "revPBE+D3 single point with band energies, 3 runs (10 atoms, 64 k-points): from 4 s (bands at 17 k-points) to 11 s (bands at 141 k-points) on 4 vCPUs (Intel Xeon), summing to 20 s.", "s-dftd3, D3 dispersion energies at several volumes (10 atoms): 1 s on 4 vCPUs (AMD EPYC).", "Together these used 4.1 vCPU-minutes."]}}